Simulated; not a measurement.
{"formula": "BaGa2Se4", "space_group": "Cccm", "property": "point defect", "of": {"defect": "Ga on Se's site", "site": ["Se", "8k", 0.25, 0.25, 0.163]}, "method": {"name": "HSE06 supercell at one k-point, with the atoms held where r²SCAN+rVV10 left them after a search in PBEsol, and corrected for its size", "program": "VASP 6.6.1, with our DFT code for the band gap and the permittivities, and pydefect 0.10.1 for the correction"}, "notes": ["Charges from +3 to −3 were calculated, in a supercell of 56 atoms whose images lie 12.5 Å apart. There, at one mean-value k-point, away from Γ, VASP relaxed 25 defect structures with PBEsol, and then, with r²SCAN+rVV10, the best at each charge that the defect held. A relaxation stops, often at its first step in the second functional, once it is predicted to gain under 4 meV more in the first or 8 meV in the second, and that gain is counted. One that runs out of steps may have up to 50 meV left. The size correction (after Kumagai and Oba) uses a static permittivity of 8.0 to 10.9 by axis. Of two sites it is on the one that is lowest at a charge of −3, by 0.03 eV in PBEsol. Its other charges were started only there, and on another site its levels may differ.", "The remaining notes are on the crystal's structure and ground state.", "The gap in r²SCAN+rVV10 is typically 20 to 30% too narrow, by our tests."], "caution": "Some of these results are doubtful; see the notes after them.", "values": {"host_band_gap_eV": 2.81, "stable_charges": [3, 1, 0, -1], "further_charges_may_be_stable": true, "transition_levels": [{"charges": "+3/+1", "above_valence_band_eV": 0.67, "below_conduction_band_eV": 2.14}, {"charges": "+1/0", "above_valence_band_eV": 2.03, "below_conduction_band_eV": 0.78}, {"charges": "0/-1", "above_valence_band_eV": 2.13, "below_conduction_band_eV": 0.68}]}, "structure": {"cell": {"a": 6.269, "b": 11.285, "c": 11.334}, "sites": [["Ba", "4a", 0, 0, 0.25], ["Ga", "8l", 0.0007, 0.2573, 0], ["Se", "8k", 0.25, 0.25, 0.163], ["Se", "8l", 0.2405, 0.9131, 0]], "relaxed_in": "r²SCAN+rVV10", "starting_structure": "a calculated one from the Materials Project"}, "ground_state": {"method": "r²SCAN+rVV10", "program": "our DFT code", "energy_above_hull_meV_per_atom": 0, "magnetic_order": "none"}, "notes_on_the_results": {"notes": ["VASP then ran HSE06 on seven of the defect's structures and on the perfect cell, with the atoms held. Those are the states that were stable in r²SCAN or might become so, and the hybrid hasn't tested any other charge. The valence-band top is the perfect cell's highest level, moved by r²SCAN's step from its k-point to the true top, and the gap of 2.8 eV is HSE06's by our DFT code.", "As the Fermi level rises through the gap, the defect's charge seems to go from +3 to +1, then 0, then −1. (+3/+1) lies 0.67 eV above the valence-band top and 2.14 eV below the conduction-band bottom. It takes more than one electron at once, but there the charge +2 lies 0.03 eV higher, so near that a negative U isn't shown. (+1/0) lies 2.03 eV above the valence-band top and 0.78 eV below the conduction-band bottom. (0/−1) lies 2.13 eV above the valence-band top and 0.68 eV below the conduction-band bottom.", "Counting from the valence-band top, the study from r²SCAN+rVV10's energies, in the same gap, has (+3/+2) at 0.53 eV; (+2/+1) at 0.55 eV; (+1/0) at 1.85 eV; (0/−1) at 2.08 eV.", "At a charge of −1, it has 2 Ga at 2.50 to 3.13 Å, 2 Se at 2.93 Å and 1 Ba at 3.39 Å, where Se had 2 Ga at 2.42 Å and 2 Ba at 3.37 Å (of which 1 Ba is now 4.08 Å away), and lies 1.6 Å off the site. At a charge of 0, with one unpaired electron and 36% of the atoms' spin on one Ga, it has 1 Ga at 2.61 Å, 2 Se at 2.70 to 2.89 Å and 2 Ba at 3.45 to 3.62 Å, where Se had 2 Ga at 2.42 Å and 2 Ba at 3.37 Å (of which 1 Ba is now 4.55 Å away and 1 Ga is now 3.96 Å away), and lies 2.3 Å off the site. At a charge of +1, it has 1 Ga at 2.66 Å, 2 Se at 2.69 to 2.89 Å and 2 Ba at 3.43 to 3.61 Å, where Se had 2 Ga at 2.42 Å and 2 Ba at 3.37 Å (of which 1 Ba is now 4.67 Å away and 1 Ga is now 4.65 Å away), and lies 2.4 Å off the site. At a charge of +3, it has 3 Se at 2.71 to 2.91 Å and 1 Ga at 3.03 Å, where Se had 2 Ga at 2.42 Å and 2 Ba at 3.37 Å (of which 2 Ba are now 3.63 to 4.22 Å away and 1 Ga is now 3.51 Å away), and lies 1.5 Å off the site, and one Ga atom has moved 1.6 Å away from the defect's site.", "No charge more positive than +3 was calculated, though it may reach one, so a level may be missing. At a charge of 0 and +1 it has moved so far that it is really an interstitial beside a vacancy. Only the nearest neighbours are listed, so longer bonds may be left out.", "The study in r²SCAN has these doubts, which the hybrid hasn't tested. A separate search, for the crystal's doping limits, found this defect lower, with a formation energy at the valence-band top of −0.60 eV at a charge of +3, though perhaps on another site. So a stable charge or a level may be missing or wrong here.", "The charge 0 is stable by only 0.05 eV, which is within this method's error, so it may not be stable at all. HSE06 often makes so wide a gap too narrow, by a few tenths of an eV or, in the widest, by over 2 eV, so levels may lie further from one edge or both than is given, and one just inside the true gap may be missed."], "on_the_method": {"known_error": "This sort of defect wasn't checked systematically, but donors' levels deeper than 0.1 eV were 0.3 eV from measured ones on average, and anion vacancies' 0.5 eV."}}, "run_times": {"this_property": ["Our DFT code, r²SCAN single point, 2 runs (14 atoms): 8 s (24 k-points) and 24 s (108 k-points) on 4 vCPUs.", "Our DFT code, r²SCAN single point with band energies, 3 runs (14 atoms, 24 k-points): from 9 s (bands at 6 k-points) to 20 s (bands at 50 k-points) on 4 vCPUs, summing to 45 s.", "Our DFT code, HSE06 single point with band energies (14 atoms, 24 k-points, bands at 2 k-points): 2.6 min on 16 vCPUs (Intel Xeon).", "Our DFT code, r²SCAN single point with band energies (14 atoms, 75 k-points, bands at 4 k-points): 24 s on 4 vCPUs (Intel Xeon).", "Our DFT code, r²SCAN DFPT Γ-point phonons, permittivity and Born charges with their ground state (14 atoms, 48 k-points, further k-points of its own for the field's response): 2.1 min on 16 vCPUs (Intel Xeon).", "pydefect, finite-size charge corrections, 34 runs: 2 to 3 s each on 4 vCPUs, summing to 82 s.", "Its runs, timed or not, include those on the perfect crystal, and the semilocal search for the defect's structures."]}}